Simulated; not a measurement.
{"formula": "Ag2MnF5", "space_group": "C2/c", "property": "band gap and magnetic moments under pressure", "method": {"name": "r²SCAN+U (U = 1.7 eV on Mn), from cells of slightly less and more volume with the shape and atoms relaxed, at 0 K", "program": "dft", "known_error": "In our tests of r²SCAN on nine mostly stiff crystals without moments, the gap's dE/d ln V was on average 1.0 eV from the measured one and its dE/dP 7 meV per GPa, though a soft crystal's error per GPa can be many times that, and those tests say nothing of a magnet's slopes."}, "notes": ["The remaining notes are on the crystal's structure and ground state.", "In our tests on five chlorides and bromides, the gap in r²SCAN with a U was up to 1.5 eV too narrow. We have tested no fluoride, whose gap may be several eV too narrow.", "r²SCAN+U can choose the wrong magnetic order, or give one to a crystal that really has none."], "values": {"gap_slope_with_pressure_meV_per_GPa": -25.4, "gap_slope_with_log_volume_eV": 1.41, "least_direct_gap_slope_with_log_volume_eV": 1.04, "log_moment_slope_with_log_volume": 0.09, "hydrostatic_bulk_modulus_GPa": 55.4}, "structure": {"cell": {"a": 10.846, "b": 5.484, "c": 8.093, "beta": 112.79}, "sites": [["Ag", "8f", 0.1464, 0.4723, 0.325], ["Mn", "4a", 0, 0, 0], ["F", "4e", 0, 0.1036, 0.25], ["F", "8f", 0.1299, 0.2356, 0.0354], ["F", "8f", 0.1363, 0.2346, 0.5995]], "relaxed_in": "r²SCAN+U (U = 1.7 eV on Mn)", "starting_structure": "a calculated one from the Open Quantum Materials Database"}, "ground_state": {"method": "r²SCAN+U", "program": "dft", "energy_above_hull_meV_per_atom": 0, "band_gap_eV": 1.88, "magnetic_order": "antiferromagnetic"}, "notes_on_the_results": {"notes": ["With 2% less and more volume (steps of 0.02 in ln V), and the shape and atoms relaxed, in the same magnetic order, the pressure changes by +1.17 and −1.05 GPa, which is a bulk modulus of 55.4 GPa. Each 1% of volume changes a by 0.44%, b by 0.39% and c by 0.09%, and the angles too.", "The r²SCAN+U gap changes by −30 meV when squeezed and by +26 meV when stretched, so dE/d ln V is 1.41 eV and dE/dP is −25.4 meV per GPa.", "The least direct gap changes by −19 meV when squeezed and by +22 meV when stretched, so its dE/d ln V is 1.04 eV and its dE/dP is −18.7 meV per GPa.", "The integral of the spin density's size, which is 0.52 μB per atom, changes by −0.19% when squeezed and by +0.18% when stretched, so d ln m/d ln V is 0.09."]}, "run_times": {"this_property": ["r²SCAN+U relaxation in a fixed cell, 9 runs (16 atoms, 200 k-points, spin-polarised): from 41 s (2 steps) to 73 s (4 steps) on 16 vCPUs (AMD EPYC), summing to 8.5 min.", "r²SCAN+U single point with band energies, 3 runs (16 atoms, 200 k-points, bands at 90 k-points, spin-polarised): 18 to 57 s each on 16 vCPUs, summing to 1.9 min.", "Together these used 2.8 vCPU-hours."]}}